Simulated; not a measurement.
{"molecule": "Ir(PF3)3", "what": "How tris(trifluorophosphine)iridium ionises, takes up an electron and breaks into ions, in the gas", "formula": "F9IrP3", "ligands": {"PF3": "trifluorophosphine"}, "about": "Each species is calculated as one molecule in vacuum, in its lowest form found. Molecules are chosen to fill series, and some have never been made.", "series": ["The ions of M(PF3)3, in the gas", "The ions of Ir(PF3)ₙ, in the gas", "Ions by the loss of PF3 from M(PF3)3, in the gas", "Ions by the loss of PF3 from Ir(PF3)ₙ, in the gas"], "method": {"program": "PySCF 2.15.1, with density fitting. Our own code converges most of its orbitals, by direct minimisation, moves the atoms, and does some of its sums in a faster order.", "structures": "Relaxed in ωB97X-D3(BJ) and def2-TZVP (def2-SVP on C and H past 12 atoms), with core potentials beyond Kr, and with diffuse s and p functions for an anion. Differences of its forces gave the harmonic vibrations. Hirshfeld's charges and spins rest on spherical, spin-restricted Hartree–Fock atoms in their ground configurations, with fractional fillings.", "search": "A neutral's shapes, conformers and spins were searched with the learned potential OrbMol-v2, and then with DFT. Each ion was relaxed in its likely spins, first in def2-SVP, from the neutral's structure, from forms that the potential proposed and, with up to 8 atoms, from stretched and bent ones. It's the lowest form that any start reached, even if its bonds changed. Other isomers weren't searched for, and may lie lower.", "energies": "Differences of single points on those structures, with all electrons and scalar relativity (X2C), in x2c-TZVPPall with diffuse s, p and d functions (on H, x2c-TZVPall with a diffuse s). Each electronic state is the lowest found in ωB97X-D3(BJ), and the other methods start from it. Open shells are unrestricted, and so is a singlet where that was found to lower it. The main method is ωB97M-V, whose VV10 term is added after convergence, and B2GP-PLYP is a double hybrid. Each species has the spin that is lowest in ωB97M-V, unless all three other functionals put another lower. PBE0, and r²SCAN more so, tend to spread a hole or an extra electron too widely, which makes such ions too stable. An anion counts only if it holds its electron, in ωB97M-V and at its own structure, since the energy of one that doesn't depends on the basis.", "shared_terms": "Every method's value includes the same spin–orbit shift, from two-component X2C with Boettger's screening, in a split-valence basis, with 30% exact and 70% non-collinear Slater exchange, whose spin part is scaled where a transition metal's spin would otherwise change. In tests that scaling itself lowered a state by up to 0.14 eV (2% of an ionisation energy), and which states had it isn't recorded. The shift can also miss much of a degenerate level's lowering, which matters most in small radicals of heavy metals. Adiabatic values and thresholds are for 0 K, with the same unscaled zero-point energies. Vertical ones have none. An affinity is positive where the anion lies below the neutral.", "neutrals_whose_search_was_refined_in_PBE0-D3(BJ)_in_dft": ["Ir(PF3)2", "PF3"]}, "checks_against_measurements": ["On 24 measured vertical ionisation energies of transition metals' compounds (d⁰ and d¹⁰ halides and oxides, metallocenes and two carbonyls), ωB97M-V is off by a mean of 0.22 eV (2.3%), which passes the limit of 5% that was set beforehand, as do its trends. It had no case like this one, so this counts as unchecked.", "On 23 measured adiabatic ionisation energies of transition metals' compounds (small oxides, carbonyls, Cp compounds and three monofluorides), ωB97M-V is off by a mean of 0.22 eV (2.9%), which passes the limit of 5% that was set beforehand, as do its trends. It had no case like this one, so this counts as unchecked.", "On 36 measured adiabatic electron affinities of transition metals' compounds (mostly oxides and carbonyls, with only two halides), ωB97M-V is off by a mean of 0.20 eV (9.8%), which passes the limit of 12% that was set beforehand, as do its trends. It had no case like this one, so this counts as unchecked.", "On 14 measured vertical detachment energies (two thirds of them of metal halides' closed-shell anions), ωB97M-V is off by a mean of 0.13 eV (2.7%), but that is too few to judge. It gave no value for 1 more. Its mean signed error is -2.0%, and its largest is 0.22 eV. Its differences between related molecules are 17% off, and 5 of the 5 that are clearly not zero have the right sign. The other methods' mean errors are PBE0-D3(BJ) 11.1% on 14, r²SCAN-D4 15.0% on 14, B2GP-PLYP-D3(BJ) 5.4% on 14, CCSD(T) 1.2% on 14.", "On 16 measured thresholds of dissociative ionisation (of halomethanes, three hydrides and three carbonyls), ωB97M-V is off by a mean of 0.25 eV (2.1%), which passes the limit of 3% that was set beforehand, as do its trends. It had no case like this one, so this counts as unchecked.", "Vertical affinities and the other thresholds have no check of their own."], "check_of_the_search": "120 of these molecules, of up to 25 atoms, were drawn at random and calculated again from other starts, with twice the search. Of 63 main-group ones, 59 kept their ionisation energies and adiabatic affinity within 0.05 eV (about 0.5% of an ionisation energy), and in 1 a value changed by over 0.2 eV or only one search found the ion. Of 57 with a transition metal, 54 kept their ionisation energies and adiabatic affinity within 0.05 eV (about 0.5% of an ionisation energy), and in none a value changed by over 0.2 eV or only one search found the ion.", "check_in_a_second_code": "Psi4 1.11 repeated ωB97M-V's single points for 56 small molecules drawn at random, from its own first guess and with no search for the electronic state. Of 99 adiabatic ionisation energies and affinities, 88 agree within 0.02 eV (about 0.2% of an ionisation energy, or 1% of an affinity), and 9 differ by over 0.1 eV. In 8 of those Psi4's total energies are the higher, as they would be if it stopped in a higher state. The median difference is 0.3 meV. ", "ionisation": {"vertical_ionisation_energy": {"eV": {"ωB97M-V": 8.15, "PBE0-D3(BJ)": 8.19, "r²SCAN-D4": 8.13, "B2GP-PLYP-D3(BJ)": 8.26}, "agreement": "They agree on its sign, and span 0.13 eV (2% of ωB97M-V's).", "of_which_eV": {"spin–orbit": 0.0}}, "adiabatic_ionisation_energy": {"eV": {"ωB97M-V": 7.42, "PBE0-D3(BJ)": 7.47, "r²SCAN-D4": 7.5, "B2GP-PLYP-D3(BJ)": 7.47}, "agreement": "They agree on its sign, and span 0.08 eV (1% of ωB97M-V's).", "of_which_eV": {"zero-point": 0.05, "spin–orbit": 0.02}}, "the_ion's_relaxation_from_the_neutral's_structure_in_ωB97M-V_eV": -0.8, "the_orbital_that_is_emptied_in_ωB97M-V": {"percent_on": {"Ir 5d": 34, "P 3p": 23, "P 3s": 16, "F 2p": 9, "Ir 6s": 6, "beyond the free atoms' filled and partly filled shells": 10}, "rms_radius_Å": 1.9, "without_that_electron_it_is_a": "singlet"}}, "attachment": {"vertical_electron_affinity": {"eV": {"ωB97M-V": 2.22, "PBE0-D3(BJ)": 2.2, "r²SCAN-D4": 2.13, "B2GP-PLYP-D3(BJ)": 2.44}, "agreement": "They agree on its sign, and span 0.31 eV (14% of ωB97M-V's).", "of_which_eV": {"spin–orbit": 0.03}}, "adiabatic_electron_affinity": {"eV": {"ωB97M-V": 3.25, "PBE0-D3(BJ)": 3.23, "r²SCAN-D4": 3.23, "B2GP-PLYP-D3(BJ)": 3.42}, "agreement": "They agree on its sign, and span 0.19 eV (6% of ωB97M-V's).", "of_which_eV": {"zero-point": 0.05, "spin–orbit": 0.0}}, "anion's_vertical_detachment_energy": {"eV": {"ωB97M-V": 4.22, "PBE0-D3(BJ)": 4.22, "r²SCAN-D4": 4.13, "B2GP-PLYP-D3(BJ)": 4.52}, "agreement": "They agree on its sign, and span 0.39 eV (9% of ωB97M-V's).", "of_which_eV": {"spin–orbit": -0.05}}, "the_ion's_relaxation_from_the_neutral's_structure_in_ωB97M-V_eV": -1.01, "the_extra_electron's_orbital_in_the_relaxed_anion_in_ωB97M-V": {"percent_on": {"Ir 5d": 49, "P 3p": 22, "P 3s": 13, "F 2p": 9, "beyond the free atoms' filled and partly filled shells": 7}, "rms_radius_Å": 1.8, "without_that_electron_it_is_a": "doublet"}}, "breaking": {"a_threshold_is": "The least energy that an electron has to bring, for two parts at rest in their lowest forms. An ion can appear later than that, since no barrier or rate of breaking is calculated, and attachment happens only at the molecule's resonances, which aren't calculated either. A negative threshold means that the step gives out energy. To break a bond into neutrals or an ion pair, an electron usually has to excite the molecule first, which can take several eV more than the energy given. Only the breaks that are listed were calculated, and another, such as one within a ligand or the loss of H2 or HX, may need less.", "breaks": [{"parts": [{"species": "Ir(PF3)2", "name": "bis(trifluorophosphine)iridium", "spins": {"Ir(PF3)2": "doublet", "Ir(PF3)2⁺": "singlet", "Ir(PF3)2⁻": "singlet"}, "in_ωB97M-V_eV": {"adiabatic ionisation energy": 7.51, "adiabatic electron affinity": 2.67}}, {"species": "PF3", "name": "phosphorus trifluoride", "spins": {"PF3": "singlet", "PF3⁺": "doublet", "PF3⁻": "doublet"}, "in_ωB97M-V_eV": {"adiabatic ionisation energy": 11.4, "adiabatic electron affinity": -0.36}}], "thresholds": [{"bond dissociation energy at 0 K": "Ir(PF3)3 → Ir(PF3)2 + PF3", "eV": {"ωB97M-V": 1.87, "PBE0-D3(BJ)": 2.0, "r²SCAN-D4": 2.07, "B2GP-PLYP-D3(BJ)": 1.99}, "agreement": "They agree on its sign, and span 0.20 eV (11% of ωB97M-V's).", "of_which_eV": {"zero-point": -0.06, "spin–orbit": 0.01}}, {"dissociative ionisation": "e⁻ + Ir(PF3)3 → Ir(PF3)2⁺ + PF3 + 2 e⁻", "eV": {"ωB97M-V": 9.38, "PBE0-D3(BJ)": 9.55, "r²SCAN-D4": 9.62, "B2GP-PLYP-D3(BJ)": 9.54}, "agreement": "They agree on its sign, and span 0.24 eV (3% of ωB97M-V's).", "of_which_eV": {"zero-point": -0.01, "spin–orbit": 0.03}, "dissociation_energy_of_Ir(PF3)3⁺_into_these_in_ωB97M-V_eV": 1.96}, {"dissociative ionisation": "e⁻ + Ir(PF3)3 → Ir(PF3)2 + PF3⁺ + 2 e⁻", "eV": {"ωB97M-V": 13.27, "PBE0-D3(BJ)": 13.18, "r²SCAN-D4": 13.09, "B2GP-PLYP-D3(BJ)": 13.24}, "agreement": "They agree on its sign, and span 0.18 eV (1% of ωB97M-V's).", "of_which_eV": {"zero-point": -0.02, "spin–orbit": 0.01}, "dissociation_energy_of_Ir(PF3)3⁺_into_these_in_ωB97M-V_eV": 5.85}, {"dissociative attachment": "e⁻ + Ir(PF3)3 → Ir(PF3)2⁻ + PF3", "eV": {"ωB97M-V": -0.8, "PBE0-D3(BJ)": -0.7, "r²SCAN-D4": -0.66, "B2GP-PLYP-D3(BJ)": -0.98}, "agreement": "They agree on its sign, and span 0.32 eV (40% of ωB97M-V's).", "of_which_eV": {"zero-point": -0.1, "spin–orbit": 0.01}, "dissociation_energy_of_Ir(PF3)3⁻_into_these_in_ωB97M-V_eV": 2.45}, {"dissociative attachment": "e⁻ + Ir(PF3)3 → Ir(PF3)2 + PF3⁻", "eV": {"ωB97M-V": 2.24, "PBE0-D3(BJ)": 2.21, "r²SCAN-D4": 2.24, "B2GP-PLYP-D3(BJ)": 2.33}, "agreement": "They agree on its sign, and span 0.12 eV (5% of ωB97M-V's).", "of_which_eV": {"zero-point": -0.14, "spin–orbit": 0.01}, "dissociation_energy_of_Ir(PF3)3⁻_into_these_in_ωB97M-V_eV": 5.49}, {"ion pair": "e⁻ + Ir(PF3)3 → Ir(PF3)2⁺ + PF3⁻ + e⁻", "eV": {"ωB97M-V": 9.75, "PBE0-D3(BJ)": 9.75, "r²SCAN-D4": 9.79, "B2GP-PLYP-D3(BJ)": 9.88}, "agreement": "They agree on its sign, and span 0.13 eV (1% of ωB97M-V's).", "of_which_eV": {"zero-point": -0.09, "spin–orbit": 0.03}}]}], "notes": ["In ωB97M-V the lowest dissociative ionisation here is e⁻ + Ir(PF3)3 → Ir(PF3)2⁺ + PF3 + 2 e⁻, at 9.38 eV. It's the lowest in the other methods too.", "In ωB97M-V the lowest dissociative attachment here is e⁻ + Ir(PF3)3 → Ir(PF3)2⁻ + PF3, at -0.80 eV. It's the lowest in the other methods too."]}, "structures": [{"species": "Ir(PF3)3", "spin": "doublet", "⟨S²⟩_in_ωB97M-V": 0.75, "starts_relaxed": {"by the learned potential": 16, "by DFT": 3}, "in_ωB97X-D3(BJ)": {"parts": [{"part": "Ir", "count": 1, "Hirshfeld_charge_e": -0.19, "Hirshfeld_spin": 0.62}, {"part": "PF3", "count": 2, "distances_Å": {"Ir–P": 2.205}, "Hirshfeld_charge_e": 0.06, "Hirshfeld_spin": 0.13}, {"part": "PF3", "count": 1, "distances_Å": {"Ir–P": 2.149}, "Hirshfeld_charge_e": 0.07, "Hirshfeld_spin": 0.12}], "angles_degrees": {"P–Ir–P": [97, 98, 147]}, "zero_point_energy_eV": 0.88, "atoms_Å": "Ir 0.000 0.000 0.000; F 2.074 2.420 -0.390; P 1.455 1.200 -1.142; F 2.791 0.523 -1.580; F 1.114 1.917 -2.488; F 0.596 -2.989 1.151; P -0.342 -1.750 1.296; F -0.134 -1.503 2.823; F -1.706 -2.510 1.377; F -0.927 2.949 0.931; P -0.557 1.512 1.422; F 0.486 1.911 2.509; F -1.782 1.285 2.367"}}, {"species": "Ir(PF3)3⁺", "spin": "singlet", "spins_relaxed": ["singlet", "triplet"], "starts_relaxed": {"by the learned potential": 20, "by DFT": 4}, "in_ωB97X-D3(BJ)": {"parts": [{"part": "Ir", "count": 1, "Hirshfeld_charge_e": 0.02}, {"part": "PF3", "count": 2, "distances_Å": {"Ir–P": 2.279}, "Hirshfeld_charge_e": 0.33}, {"part": "PF3", "count": 1, "distances_Å": {"Ir–P": 2.11}, "Hirshfeld_charge_e": 0.32}], "angles_degrees": {"P–Ir–P": [90, 91, 177]}, "zero_point_energy_eV": 0.928, "atoms_Å": "Ir 0.000 0.000 0.000; F -1.652 -1.640 2.296; P -0.759 -1.864 1.068; F -1.632 -2.772 0.189; F 0.277 -2.848 1.622; F 0.271 3.226 -0.421; P 0.628 1.894 -1.097; F 0.004 2.055 -2.491; F 2.120 2.092 -1.388; F 0.993 -0.159 2.951; P 0.651 0.831 1.827; F 1.919 1.696 1.771; F -0.316 1.776 2.547"}}, {"species": "Ir(PF3)3⁻", "spin": "singlet", "spins_relaxed": ["singlet", "triplet"], "starts_relaxed": {"by the learned potential": 20, "by DFT": 4}, "in_ωB97X-D3(BJ)": {"parts": [{"part": "Ir", "count": 1, "Hirshfeld_charge_e": -0.34}, {"part": "PF3", "count": 3, "distances_Å": {"Ir–P": 2.146}, "Hirshfeld_charge_e": -0.22}], "angles_degrees": {"P–Ir–P": [116]}, "zero_point_energy_eV": 0.834, "atoms_Å": "Ir 0.000 0.000 0.000; F 2.861 1.186 1.009; P 2.111 0.362 -0.130; F 3.149 -0.846 -0.074; F 2.836 1.111 -1.344; F 0.446 -3.226 -0.163; P -0.623 -2.044 -0.190; F -1.538 -2.715 0.929; F -1.452 -2.636 -1.424; F -2.093 2.361 1.057; P -1.081 1.179 1.430; F -0.306 2.005 2.550; F -2.059 0.487 2.481"}}], "run_times": ["search over shapes, conformers and spins, with the learned potential OrbMol-v2 (13 atoms): 30 s on 4 vCPUs (AMD EPYC).", "ωB97X-D3(BJ) relaxations of a neutral species, with its vibrations, and its single points in four functionals and with spin–orbit coupling, and its ions at that structure, its Hartree–Fock orbitals and its dipole in small fields, in PySCF (13 atoms): 4,420 s on 16 vCPUs (Intel Xeon).", "search over the ions' shapes, conformers and spins, with the learned potential OrbMol-v2, 3 runs (4 to 13 atoms): 19 to 40 s each on 4 vCPUs (AMD EPYC, Intel Xeon).", "ωB97X-D3(BJ) relaxations of a cation, with its vibrations, and its single points in four functionals and with spin–orbit coupling, in PySCF (13 atoms): 1,705 s on 16 vCPUs (AMD EPYC).", "ωB97X-D3(BJ) relaxations of an anion, with its vibrations, and its single points in four functionals and with spin–orbit coupling, in PySCF (13 atoms): 2,468 s on 16 vCPUs (AMD EPYC).", "ωB97X-D3(BJ) relaxations of a neutral species, with its vibrations, and its single points in four functionals and with spin–orbit coupling, and its ions at that structure, its Hartree–Fock orbitals and its dipole in small fields, in PySCF (9 atoms): 1,825 s on 8 vCPUs (AMD EPYC).", "ωB97X-D3(BJ) relaxations of a cation, with its vibrations, and its single points in four functionals and with spin–orbit coupling, in PySCF (9 atoms): 1,002 s on 8 vCPUs (AMD EPYC).", "ωB97X-D3(BJ) relaxations of an anion, with its vibrations, and its single points in four functionals and with spin–orbit coupling, in PySCF (9 atoms): 1,676 s on 8 vCPUs (AMD EPYC).", "ωB97X-D3(BJ) relaxations of a neutral species, with its vibrations, and its single points in four functionals and with spin–orbit coupling, and its ions at that structure, its Hartree–Fock orbitals and its dipole in small fields, in PySCF (4 atoms): 63 s on 4 vCPUs (AMD EPYC).", "ωB97X-D3(BJ) relaxations of a cation, with its vibrations, and its single points in four functionals and with spin–orbit coupling, in PySCF (4 atoms): 135 s on 4 vCPUs (AMD EPYC).", "ωB97X-D3(BJ) relaxations of an anion, with its vibrations, and its single points in four functionals and with spin–orbit coupling, in PySCF (4 atoms): 226 s on 4 vCPUs (AMD EPYC)."]}